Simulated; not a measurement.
{"series": "Guests put into the same voids of amorphous Ta₅₀N₃₂O₁₈, in which only the guest changes", "guest": "Mo", "host": "amorphous Ta₅₀N₃₂O₁₈", "what": "One extra Mo atom, put in turn into each cell's roomiest void and the roomiest that lies 4.5 Å or more from that, and the lowest way that was found out of the place in which it comes to rest. That can be the site of a host atom, which it has pushed away. These are single hops, often uphill or with neighbours moving too, and not a path across the film.", "method": "Plane-wave PAW DFT in our DFT code, in neutral cells at the host's own lattice, with a Gaussian smearing of 0.1 eV and no vibrational terms. r²SCAN relaxed the atoms to about 0.025 eV/Å, and ran climbing-image elastic bands to 0.06, at the one k-point (¼, ¼, ¼) and without the program's default test that a top has only one unstable direction. Its energies are single points with a search for lower electronic states, on a shifted 2×2×2 mesh, with a smooth cutoff centred on 540 eV, and are extrapolated to no smearing. PBEsol and RPBE have the same structures, scaled to the host's volume in that functional, with no relaxation or search of their own, so a very low barrier can come out negative. They start from r²SCAN's state, or for a foreign guest from V to Ni afresh, with a moment on it.", "search": "The learned potential PET-MAD-S 1.6 let the guest fall, up to six times, to any lower state that it found within 2 Å or behind a barrier under 0.3 eV. It then pulled it in up to 16 directions until it rested in a well 2 Å or more away, and relaxed up to six of those paths. r²SCAN ran up to four of the lowest. From r²SCAN's start, another learned potential then made bands to up to 32 points around the guest, and r²SCAN ran up to three of the lowest. Where r²SCAN met a lower start, both searches proposed again from there, for up to six rounds in all. r²SCAN's lowest band from the last start that moves the guest 1.8 Å or more is given, with any that ends in a well preferred. In 2 of the voids a like guest's result pointed to a much lower path or site, so its path, or its whole structure with this guest in its place, was tried too, with more rounds from any lower start. ", "definitions": "The solution energy is the cell's with the guest, less the host's and that of an atom of the guest's element. Where the host relaxed to a lower state once the guest was taken out, that state is the reference (host_settled_by_eV). The barrier is the path's top over its start, and the top over the element is the sum of those two. Any settling of the glass along the path counts in its top and end. An element's reference is its crystal, relaxed in each functional: body-centred cubic Mo. A rate is (kT/h) exp(−barrier/kT), with that prefactor assumed, for a guest that is already at the start. It ignores the hop back, and so is no rate of diffusion. Neighbours lie within 0.45 Å of the sum of the two covalent radii. Charges and volumes are Bader's, and are null where the program warned of unstable basins at or beside the guest, and for Be, whose charges proved erratic. Moments are Hirshfeld's, and in a host that is otherwise no magnet a small one on the cell alone may be an artefact. atoms_near lists those within 3.6 Å of the guest, by their x, y and z from it in Å. band is at the one k-point, and gives each image's distance of the guest from its start in Å, and its energy in eV. Of the other bands, an unfinished one was usually stopped as too high, so its top is no saddle, and one to no well ends under 0.05 eV below its top. band's_warnings are the program's own codes. estimated_change_at_a_relaxed_volume_eV comes from the pressures and the bulk modulus, and isn't included in any value.", "lab_check": "This missed its check. It rests on three loose measurements of Cu's activation energy, with a mark of 25% on average. The last probably includes the energy of solution, and our mean top over the element is 58% under it. We found no value that we could use for amorphous Ta–N, Ta–Si–N, Ti–Si–N, W–N or a carbide. In 32 scored cases in metallic glasses the same barrier was on average 53% off, and too low in all. So these single hops' barriers and rates shouldn't be taken for those of long-range diffusion. No solution energy was checked.", "known_errors": "Sites differ, so in nitrides and carbides a case's mean solution energy has a standard error of about 0.24 eV (34% of its typical size), and its mean barrier one of 0.23 eV (18%). In other hosts those are 0.16 eV (26%) and 0.18 eV (16%). A missed path leaves a barrier too high, and a missed site leaves a solution energy too high and usually its barrier too low. A settling of the glass that no run exposed counts as binding, and leaves a solution energy too low. The later rounds of the search lowered the first round's top by over 0.1 eV in 161 of 791 voids. In 5% of hops the motion across the top is chiefly the host's, so the barrier of the guest's own step may differ. In 15 cases, a search twice as hard from another seed moved 90 solution energies by a mean of 0.24 eV (31% of their mean size): 22 down and 14 up by over 0.1 eV, and at worst by 2.0. It moved 88 barriers by a mean of 0.29 eV (22% of their mean size): 22 down and 24 up by over 0.1 eV, and at worst by 2.5. It moved those 15 cases' mean barriers by a mean of 0.16 eV (12% of their mean size). Going from the one k-point to the mesh moved 1309 barriers of voids and vacancies by a mean of 0.05 eV (5% of their mean size), and a 3×3×3 mesh then moved 16 voids' barriers by a mean of 0.02 eV (1% of their mean size). VASP's r²SCAN, on the same structures, differed from 23 barriers by a mean of 0.005 eV (0.5% of their mean size). The test of a top's order left 13 voids' barriers unchanged, 12 of them in metallic glasses. Three more, in trial cells of nitrides, gave no comparison, as the repeat found a lower start. No larger cell was tried.", "the_host": {"cells": "3 periodic cells with no surface, chosen from four or five for a low energy and no strong Bragg peak, though so small a cell can be partly ordered or demixed. Learned potentials quenched them from the melt (NEP89, under 1 GPa, at about 100 and 600 K/ps; PET-MAD-S 1.6 at about 300 K/ps), with springs to keep hot anions from pairing. The learned PET-MAD-S 1.6 annealed each briefly and kept whichever of 410 or more local disturbances, swaps of unlike atoms among them, lowered it, and r²SCAN relaxed it to about zero stress. Such a glass can still settle further, and a deposited film can be more porous, less pure or crystalline.", "atoms_in_a_cell": {"N": 36, "O": 20, "Ta": 56}, "in_r²SCAN_without_spin": {"density_g_cm3": 13.16, "one_cell's_rough_bulk_modulus_GPa": 230, "states_at_the_Fermi_level_per_eV_and_atom": 0.28, "mean_Bader_charges_e": {"N": -1.71, "O": -1.29, "Ta": 1.56}}}, "over_the_voids": {"solution_energy_eV": {"count": 6, "mean": {"PBEsol": 0.71, "RPBE": 1.23}, "r²SCAN's_standard_error": 0.37, "methods'_agreement_beyond_0.05_eV": {"on_each_member's_sign": {"agree": 5, "disagree": 1}, "on_each_pair's_order": {"agree": 14, "disagree": 0, "too_close_to_tell": 1}}}, "barrier_eV": {"count": 6, "mean": {"r²SCAN": 1.62, "PBEsol": 1.55, "RPBE": 1.62}, "r²SCAN's_range": [2.78], "r²SCAN's_standard_error": 0.29, "methods'_agreement_beyond_0.05_eV": {"on_each_member's_sign": {"agree": 6, "disagree": 0}, "on_each_pair's_order": {"agree": 13, "disagree": 1, "too_close_to_tell": 1}}}, "top_over_the_element_eV": {"count": 6, "mean": {"r²SCAN": 2.55, "PBEsol": 2.26, "RPBE": 2.85}, "r²SCAN's_range": [3.02], "r²SCAN's_standard_error": 0.15, "methods'_agreement_beyond_0.05_eV": {"on_each_member's_sign": {"agree": 6, "disagree": 0}, "on_each_pair's_order": {"agree": 12, "disagree": 1, "too_close_to_tell": 2}}}}, "voids": [{"cell": 1, "took_the_site_of_a_host_atom": "Ta", "barrier_eV": {"PBEsol": 2.44, "RPBE": 2.12}, "end_over_start_eV": {"PBEsol": 1.34}, "log10_of_the_hop's_rate_per_s": {"100 °C": {"r²SCAN": -15.4, "PBEsol": -20.1, "RPBE": -15.8, "spread": 4.7}, "400 °C": {"r²SCAN": -2.5, "PBEsol": -5.1, "RPBE": -2.7, "spread": 2.6}}, "in_r²SCAN": {"start's_distance_from_the_void_Å": 3.0, "at_the_start": {"neighbours": {"N": {"count": 4, "shortest_Å": 2.04, "mean_Å": 2.15}, "Ta": {"count": 7, "shortest_Å": 2.64, "mean_Å": 2.84}}, "charge_e": 0.64, "volume_Å³": 15.0, "moment_μB": 0.0}, "host_atoms_displaced_over_1_Å_at_the_start": {"N": 2, "Ta": 2}, "rise_in_the_cell's_pressure_on_insertion_GPa": 1.91, "estimated_change_at_a_relaxed_volume_eV": {"solution_energy": -0.07, "barrier": -0.04}, "at_the_top": {"neighbours": {"N": {"count": 1, "shortest_Å": 1.99, "mean_Å": 1.99}, "O": {"count": 2, "shortest_Å": 2.07, "mean_Å": 2.23}, "Ta": {"count": 6, "shortest_Å": 2.61, "mean_Å": 2.92}}, "charge_e": 0.46, "volume_Å³": 17.2, "moment_μB": 0.7, "cell's_moment_μB": 0.9, "moment's_size_in_each_method_μB": {"r²SCAN": 0.7, "PBEsol": 0.0, "RPBE": 0.4}}, "moving_most_across_the_top": "the guest", "at_the_end": {"neighbours": {"N": {"count": 1, "shortest_Å": 2.01, "mean_Å": 2.01}, "O": {"count": 3, "shortest_Å": 2.05, "mean_Å": 2.28}, "Ta": {"count": 9, "shortest_Å": 2.66, "mean_Å": 3.03}}, "charge_e": 0.39, "volume_Å³": 16.7, "moment_μB": 0.0}, "jump_Å": 2.66, "neighbours_left_behind": 6, "other_atoms_that_moved_over_1_Å": [], "band": [[0.0, 0.0], [0.0, 0.31], [0.4, 0.82], [0.7, 0.78], [0.7, 0.96], [0.9, 1.31], [1.4, 1.71], [1.8, 2.23], [2.3, 1.51], [2.7, 1.13]], "other_bands'_tops_eV": ["2.23", "3.85 (unfinished)", "4.13 (unfinished)", "4.19 (unfinished)"], "moved_with_spin": false, "rise_in_the_cell's_pressure_from_start_to_top_GPa": 0.51}}, {"cell": 1, "solution_energy_eV": {"r²SCAN": 1.48, "PBEsol": 1.34, "RPBE": 1.96}, "end_over_start_eV": {"r²SCAN": 1.03, "PBEsol": 0.76, "RPBE": 0.96}, "log10_of_the_hop's_rate_per_s": {"100 °C": {"r²SCAN": -8.0, "PBEsol": -4.8, "RPBE": -6.8, "spread": 3.2}, "400 °C": {"r²SCAN": 1.6, "PBEsol": 3.3, "RPBE": 2.3, "spread": 1.7}}, "in_r²SCAN": {"start's_distance_from_the_void_Å": 1.4, "at_the_start": {"neighbours": {"O": {"count": 4, "shortest_Å": 1.98, "mean_Å": 2.0}, "Ta": {"count": 8, "shortest_Å": 2.47, "mean_Å": 3.1}}, "charge_e": 1.06, "volume_Å³": 13.9, "moment_μB": 0.6, "cell's_moment_μB": 0.7, "moment's_size_in_each_method_μB": {"r²SCAN": 0.6, "PBEsol": 0.0, "RPBE": 0.4}}, "host_atoms_displaced_over_1_Å_at_the_start": {}, "rise_in_the_cell's_pressure_on_insertion_GPa": 0.53, "estimated_change_at_a_relaxed_volume_eV": {"solution_energy": -0.01, "barrier": 0.0}, "at_the_top": {"neighbours": {"N": {"count": 1, "shortest_Å": 2.11, "mean_Å": 2.11}, "O": {"count": 4, "shortest_Å": 1.97, "mean_Å": 2.11}, "Ta": {"count": 7, "shortest_Å": 2.56, "mean_Å": 3.24}}, "charge_e": 1.52, "volume_Å³": 13.5, "moment_μB": 0.6, "cell's_moment_μB": 0.7, "moment's_size_in_each_method_μB": {"r²SCAN": 0.6, "PBEsol": 0.0, "RPBE": 0.4}}, "moving_most_across_the_top": "the guest", "at_the_end": {"neighbours": {"N": {"count": 1, "shortest_Å": 2.06, "mean_Å": 2.06}, "O": {"count": 4, "shortest_Å": 1.94, "mean_Å": 2.03}, "Ta": {"count": 5, "shortest_Å": 2.55, "mean_Å": 3.04}}, "charge_e": 1.67, "volume_Å³": 12.8, "moment_μB": 0.0}, "jump_Å": 2.8, "neighbours_left_behind": 9, "other_atoms_that_moved_over_1_Å": [], "band": [[0.0, 0.0], [0.1, 0.47], [0.2, 0.68], [0.3, 0.5], [1.0, 0.83], [1.7, 1.16], [2.0, 1.42], [2.2, 1.28], [2.7, 1.04], [2.8, 1.01], [2.8, 0.93]], "other_bands'_tops_eV": ["1.48", "1.55", "1.55 (unfinished)", "1.99 (unfinished)", "2.28 (unfinished)", "2.37 (unfinished)"], "moved_with_spin": false, "rise_in_the_cell's_pressure_from_start_to_top_GPa": 0.04}}, {"cell": 2, "doubts": ["Some of these results are doubtful; see the notes after them."], "log10_of_the_hop's_rate_per_s": {"100 °C": {"r²SCAN": 0.4, "PBEsol": 0.2, "RPBE": -1.8, "spread": 2.2}, "400 °C": {"r²SCAN": 6.2, "PBEsol": 6.1, "RPBE": 5.0, "spread": 1.2}}, "in_r²SCAN": {"start's_distance_from_the_void_Å": 1.2, "at_the_start": {"neighbours": {"N": {"count": 1, "shortest_Å": 2.1, "mean_Å": 2.1}, "O": {"count": 2, "shortest_Å": 2.02, "mean_Å": 2.09}, "Ta": {"count": 6, "shortest_Å": 2.62, "mean_Å": 2.91}}, "charge_e": 0.69, "volume_Å³": 16.9, "moment_μB": 0.0}, "host_atoms_displaced_over_1_Å_at_the_start": {}, "rise_in_the_cell's_pressure_on_insertion_GPa": 0.27, "estimated_change_at_a_relaxed_volume_eV": {"solution_energy": 0.0, "barrier": 0.0}, "at_the_top": {"neighbours": {"N": {"count": 1, "shortest_Å": 2.0, "mean_Å": 2.0}, "O": {"count": 4, "shortest_Å": 1.99, "mean_Å": 2.13}, "Ta": {"count": 5, "shortest_Å": 2.61, "mean_Å": 3.01}}, "charge_e": 1.49, "volume_Å³": 14.3, "moment_μB": 0.9, "cell's_moment_μB": 0.8, "moment's_size_in_each_method_μB": {"r²SCAN": 0.9, "PBEsol": 0.0, "RPBE": 0.5}}, "moving_most_across_the_top": "the guest", "at_the_end": {"neighbours": {"N": {"count": 1, "shortest_Å": 1.91, "mean_Å": 1.91}, "O": {"count": 2, "shortest_Å": 1.93, "mean_Å": 1.94}, "Ta": {"count": 8, "shortest_Å": 2.68, "mean_Å": 3.22}}, "charge_e": 1.2, "volume_Å³": 15.9, "moment_μB": 0.0}, "jump_Å": 2.07, "neighbours_left_behind": 6, "other_atoms_that_moved_over_1_Å": [], "band": [[0.0, 0.0], [0.6, 0.42], [1.2, 0.82], [1.3, 0.97], [1.6, 1.01], [1.8, 0.96], [2.1, 0.87]], "other_bands'_tops_eV": ["1.01", "1.13", "1.18 (unfinished)", "1.24 (unfinished)", "1.24 (unfinished)"], "moved_with_spin": false, "rise_in_the_cell's_pressure_from_start_to_top_GPa": -0.07}, "notes_on_the_results": {"doubts": ["The end lies under 0.05 eV below the top, on the band or in the single points, so the guest may fall straight back."]}}, {"cell": 2, "doubts": ["Some of these results are doubtful; see the notes after them."], "solution_energy_eV": {"PBEsol": -0.82, "RPBE": -0.28}, "barrier_eV": {"r²SCAN": 2.78, "PBEsol": 2.52, "RPBE": 2.82}, "top_over_the_element_eV": {"PBEsol": 1.71, "RPBE": 2.53}, "end_over_start_eV": {"r²SCAN": 2.34, "PBEsol": 2.12, "RPBE": 2.32}, "log10_of_the_hop's_rate_per_s": {"100 °C": {"r²SCAN": -24.6, "PBEsol": -21.2, "RPBE": -25.2, "spread": 4.0}, "400 °C": {"r²SCAN": -7.7, "PBEsol": -5.7, "RPBE": -7.9, "spread": 2.2}}, "host_settled_by_eV": {"r²SCAN": 0.72}, "in_r²SCAN": {"start's_distance_from_the_void_Å": 4.0, "at_the_start": {"neighbours": {"N": {"count": 1, "shortest_Å": 2.12, "mean_Å": 2.12}, "O": {"count": 2, "shortest_Å": 2.3, "mean_Å": 2.35}, "Ta": {"count": 8, "shortest_Å": 2.63, "mean_Å": 2.97}}, "charge_e": 0.18, "volume_Å³": 18.6, "moment_μB": 0.0}, "host_atoms_displaced_over_1_Å_at_the_start": {"N": 1, "O": 3, "Ta": 3}, "rise_in_the_cell's_pressure_on_insertion_GPa": -0.03, "estimated_change_at_a_relaxed_volume_eV": {"solution_energy": 0.0, "barrier": 0.0}, "at_the_top": {"neighbours": {"N": {"count": 2, "shortest_Å": 1.93, "mean_Å": 2.16}, "O": {"count": 1, "shortest_Å": 2.05, "mean_Å": 2.05}, "Ta": {"count": 7, "shortest_Å": 2.55, "mean_Å": 2.99}}, "charge_e": 0.68, "volume_Å³": 17.0, "moment_μB": 0.2, "cell's_moment_μB": 0.3}, "moving_most_across_the_top": "the guest", "at_the_end": {"neighbours": {"N": {"count": 2, "shortest_Å": 1.96, "mean_Å": 1.99}, "O": {"count": 1, "shortest_Å": 2.02, "mean_Å": 2.02}, "Ta": {"count": 8, "shortest_Å": 2.45, "mean_Å": 3.04}}, "charge_e": 0.84, "volume_Å³": 16.0, "moment_μB": 0.0}, "jump_Å": 2.3, "neighbours_left_behind": 6, "other_atoms_that_moved_over_1_Å": ["O 2.3", "O 1.4"], "band": [[0.0, 0.0], [0.1, 0.39], [0.1, 0.9], [0.1, 1.2], [0.6, 2.17], [1.8, 2.76], [2.3, 2.4]], "moved_with_spin": false, "rise_in_the_cell's_pressure_from_start_to_top_GPa": 0.04}, "notes_on_the_results": {"doubts": ["The guest was still finding lower places when its search ended, so fewer ways out of the last were tried.", "The host settled by 0.7 eV around this guest, so its cell is no longer quite the one that other guests met."]}}, {"cell": 3, "doubts": ["Some of these results are doubtful; see the notes after them."], "solution_energy_eV": {"PBEsol": 0.98, "RPBE": 1.5}, "barrier_eV": {"PBEsol": 0.71, "RPBE": 0.73}, "top_over_the_element_eV": {"PBEsol": 1.68, "RPBE": 2.23}, "end_over_start_eV": {"PBEsol": 0.63, "RPBE": 0.67}, "log10_of_the_hop's_rate_per_s": {"100 °C": {"r²SCAN": 0.3, "PBEsol": 3.4, "RPBE": 3.1, "spread": 3.1}, "400 °C": {"r²SCAN": 6.2, "PBEsol": 7.9, "RPBE": 7.7, "spread": 1.7}}, "in_r²SCAN": {"start's_distance_from_the_void_Å": 3.0, "at_the_start": {"neighbours": {"N": {"count": 3, "shortest_Å": 2.11, "mean_Å": 2.14}, "O": {"count": 1, "shortest_Å": 2.2, "mean_Å": 2.2}, "Ta": {"count": 8, "shortest_Å": 2.65, "mean_Å": 3.08}}, "charge_e": 0.94, "volume_Å³": 15.9, "moment_μB": 0.0}, "host_atoms_displaced_over_1_Å_at_the_start": {}, "rise_in_the_cell's_pressure_on_insertion_GPa": 0.39, "estimated_change_at_a_relaxed_volume_eV": {"solution_energy": 0.0, "barrier": -0.01}, "at_the_top": {"neighbours": {"N": {"count": 2, "shortest_Å": 2.11, "mean_Å": 2.18}, "O": {"count": 2, "shortest_Å": 1.98, "mean_Å": 2.04}, "Ta": {"count": 6, "shortest_Å": 2.56, "mean_Å": 2.92}}, "charge_e": 0.95, "volume_Å³": 14.2, "moment_μB": 0.0}, "moving_most_across_the_top": "N, 7.3 Å from the guest", "at_the_end": {"neighbours": {"N": {"count": 2, "shortest_Å": 2.11, "mean_Å": 2.17}, "O": {"count": 2, "shortest_Å": 1.99, "mean_Å": 2.04}, "Ta": {"count": 5, "shortest_Å": 2.57, "mean_Å": 2.76}}, "charge_e": 0.93, "volume_Å³": 14.3, "moment_μB": 0.0}, "jump_Å": 2.45, "neighbours_left_behind": 7, "other_atoms_that_moved_over_1_Å": ["O 1.4"], "band": [[0.0, 0.0], [0.8, 0.66], [0.7, 0.48], [0.9, 0.34], [2.0, 0.74], [2.4, 0.99], [2.5, 0.94]], "band's_warnings": ["neb_end_point"], "other_bands'_tops_eV": ["1.13", "1.17", "1.43 (unfinished)"], "moved_with_spin": false, "rise_in_the_cell's_pressure_from_start_to_top_GPa": 0.42}, "notes_on_the_results": {"doubts": ["The end lies under 0.05 eV below the top, on the band or in the single points, so the guest may fall straight back."]}}, {"cell": 3, "solution_energy_eV": {"r²SCAN": 1.31, "PBEsol": 1.25, "RPBE": 1.52}, "barrier_eV": {"r²SCAN": 1.45, "PBEsol": 1.4, "RPBE": 1.54}, "top_over_the_element_eV": {"r²SCAN": 2.76, "PBEsol": 2.65, "RPBE": 3.06}, "end_over_start_eV": {"r²SCAN": 1.14, "PBEsol": 1.04, "RPBE": 1.39}, "log10_of_the_hop's_rate_per_s": {"100 °C": {"r²SCAN": -6.7, "PBEsol": -6.1, "RPBE": -7.9, "spread": 1.8}, "400 °C": {"r²SCAN": 2.3, "PBEsol": 2.6, "RPBE": 1.6, "spread": 1.0}}, "in_r²SCAN": {"start's_distance_from_the_void_Å": 0.8, "at_the_start": {"neighbours": {"N": {"count": 1, "shortest_Å": 2.14, "mean_Å": 2.14}, "O": {"count": 1, "shortest_Å": 2.09, "mean_Å": 2.09}, "Ta": {"count": 10, "shortest_Å": 2.52, "mean_Å": 2.99}}, "charge_e": -0.05, "volume_Å³": 16.4, "moment_μB": 0.0}, "host_atoms_displaced_over_1_Å_at_the_start": {"N": 1, "O": 1}, "rise_in_the_cell's_pressure_on_insertion_GPa": 1.18, "estimated_change_at_a_relaxed_volume_eV": {"solution_energy": -0.03, "barrier": -0.03}, "at_the_top": {"neighbours": {"N": {"count": 2, "shortest_Å": 2.05, "mean_Å": 2.08}, "O": {"count": 2, "shortest_Å": 2.01, "mean_Å": 2.11}, "Ta": {"count": 7, "shortest_Å": 2.64, "mean_Å": 2.93}}, "charge_e": 0.87, "volume_Å³": 14.4, "moment_μB": 0.0}, "moving_most_across_the_top": "Ta, 3.7 Å from the guest", "at_the_end": {"neighbours": {"N": {"count": 3, "shortest_Å": 2.04, "mean_Å": 2.24}, "O": {"count": 2, "shortest_Å": 2.11, "mean_Å": 2.16}, "Ta": {"count": 8, "shortest_Å": 2.53, "mean_Å": 3.04}}, "charge_e": 0.9, "volume_Å³": 15.4, "moment_μB": 0.0}, "jump_Å": 2.46, "neighbours_left_behind": 6, "other_atoms_that_moved_over_1_Å": [], "band": [[0.0, 0.0], [0.2, 0.16], [0.5, 0.09], [0.8, 0.77], [1.2, 1.13], [1.5, 1.35], [1.7, 1.23], [1.8, 1.46], [2.0, 1.21], [2.5, 1.2]], "other_bands'_tops_eV": ["1.54", "1.68 (unfinished)", "3.63 (unfinished)", "3.87 (unfinished)"], "moved_with_spin": false, "rise_in_the_cell's_pressure_from_start_to_top_GPa": 0.5}}], "run_times": ["a search for paths on the learned potential PET-MAD-S 1.6 (113 atoms): 3,497 s on 16 vCPUs (Intel Xeon).", "r²SCAN relaxations and elastic bands in our DFT code, for a guest in a void, 19 runs (113 atoms): 43 to 252 s each on one H200.", "searches for saddles and their ends with a learned potential, and not DFT, 12 runs (113 atoms): 70 to 204 s each on one shared H100.", "a search for paths on the learned potential PET-MAD-S 1.6, 3 runs (113 atoms): 1,627 to 2,902 s each on 4 vCPUs (AMD EPYC, AMD EPYC 9755).", "searches for lower electronic states, and single points in r²SCAN, PBEsol and RPBE, in our DFT code, 8 runs (112 to 113 atoms): 50 to 202 s each on one H200.", "r²SCAN relaxations and elastic bands in our DFT code, for a guest in a void, 5 runs (113 atoms): 36 to 104 s each on one H100.", "searches for lower electronic states, and single points in r²SCAN, PBEsol and RPBE, in our DFT code, 2 runs (112 to 113 atoms): 52 to 177 s each on one H100.", "r²SCAN relaxation of an element's crystal in our DFT code (1 atoms): 20 s on 8 vCPUs (AMD EPYC).", "PBEsol relaxation of an element's crystal in our DFT code (1 atoms): 17 s on 8 vCPUs (AMD EPYC).", "RPBE relaxation of an element's crystal in our DFT code (1 atoms): 15 s on 8 vCPUs (Intel Xeon)."]}